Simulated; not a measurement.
{"formula": "MgNiMnO(PO4)2", "space_group": "Pnma", "property": "relaxed structure and formation energy", "method": {"name": "r²SCAN+U (U = 2.4 eV on Ni and 1.7 eV on Mn)", "program": "dft", "known_error": "On oxides and halides with a U in our tests, it missed measured formation enthalpies by 0.03 eV per atom and volumes by 1% on average. Its competing phases and elements may have used any of our builds. Put on one zero, their energies agreed within 0.13 meV per atom in nine of ten, but about one magnetic run in fifty ended in another state."}, "notes": ["DFT took every step of the relaxation. No distortion of lower symmetry was looked for, except any that an order of spins or orbitals brings, so the crystal may be unstable against one.", "The hull is built from a list of measured and predicted phases of these elements, in the same method. Most of those were relaxed by a learned potential and then loosely by DFT, which in a few left the potential's cell as it was.", "The energies of the metals with a U, and of O₂, F₂ and Cl₂, each have a shift that is fitted to measured formation enthalpies.", "A label such as P1 counts that element's sites, in the structure's order.", "The formation energy is relative to hcp Mg, Ni's fitted energy, Mn's fitted energy, black P (measured enthalpies usually start from red P or else from white P, which lies higher) and O₂'s fitted energy.", "In our tests on oxides, the gap in r²SCAN with a U missed measured ones by 0.5 eV on average, and was about as often too wide as too narrow.", "r²SCAN+U can choose the wrong magnetic order, or give one to a crystal that really has none."], "caution": "Some of these results are doubtful; see the notes after them.", "structure": {"cell": {"a": 14.07, "b": 6.163, "c": 6.998}, "sites": [["Mg", "4c", 0.2172, 0.25, 0.1085], ["Ni", "4a", 0, 0, 0], ["Mn", "4c", 0.1205, 0.25, 0.6494], ["P", "4c", 0.3032, 0.25, 0.6022], ["P", "4c", 0.4318, 0.25, 0.1317], ["O", "4c", 0.0015, 0.25, 0.5312], ["O", "4c", 0.0615, 0.25, 0.865], ["O", "4c", 0.2284, 0.25, 0.4383], ["O", "4c", 0.2374, 0.25, 0.785], ["O", "4c", 0.4836, 0.25, 0.3213], ["O", "8d", 0.1392, 0.5584, 0.6203], ["O", "8d", 0.1395, 0.5399, 0.1051]], "relaxed_in": "r²SCAN+U (U = 2.4 eV on Ni and 1.7 eV on Mn)", "before_relaxation": {"source": "a calculated one from the Materials Project", "space_group": "Pnma", "cell": {"a": 14.216, "b": 6.216, "c": 7.225}, "sites": [["Mg", "4c", 0.221, 0.25, 0.1184], ["Ni", "4a", 0, 0, 0], ["Mn", "4c", 0.1201, 0.25, 0.648], ["P", "4c", 0.3025, 0.25, 0.6072], ["P", "4c", 0.4336, 0.25, 0.1394], ["O", "4c", 0.0063, 0.25, 0.5125], ["O", "4c", 0.0543, 0.25, 0.8572], ["O", "4c", 0.228, 0.25, 0.4471], ["O", "4c", 0.2364, 0.25, 0.7861], ["O", "4c", 0.4804, 0.25, 0.3302], ["O", "8d", 0.1388, 0.5612, 0.6254], ["O", "8d", 0.1415, 0.5374, 0.1099]]}}, "values": {"formation_energy_eV_per_atom": -2.289, "energy_above_hull_meV_per_atom": 55, "band_gap_eV": 1.07, "gap_is_direct": true, "least_direct_gap_eV": 1.07, "density_g_per_cm3": 3.76, "volume_Å3_per_atom": 10.84, "magnetic_order": "ferrimagnetic", "kind_of_order_is_decided_in_this_method": false, "net_moment_μB_per_formula_unit": 1.0, "dimensions_of_bonding": 3, "is_polar": false, "nearest_neighbours_Å": {"P–O": 1.5, "Mn–O": 1.72, "Ni–O": 2.0, "Mg–O": 2.09}, "neighbours": {"Mg": "6 O at 2.09 to 2.34 Å [MgO₆ octahedron, uneven bonds, angles 61 to 117°; 1 more O at 2.77 Å]", "Ni": "6 O (4 at 2.00 and 2 at 2.11 Å) [NiO₆ octahedron, angles 76 to 104°]", "Mn": "6 O at 1.72 to 2.12 Å [MnO₆ octahedron, uneven bonds, angles 74 to 109°]", "P1 and P2": "4 O at 1.50 to 1.58 Å", "O1": "1 P at 1.50 Å and 1 Mn at 1.87 Å (P–O–Mn 157°)", "O2": "1 Mn at 1.72 Å and 2 Ni at 2.00 Å", "O3, O4 and O6": "1 P at 1.55 to 1.58 Å, 1 Mn at 1.90 to 2.12 Å and 1 Mg at 2.28 to 2.34 Å", "O5": "1 P at 1.51 Å and 2 Ni at 2.00 Å", "O7": "1 P at 1.53 Å, 1 Mg at 2.09 Å and 1 Ni at 2.11 Å"}, "shortest_distances_of_other_pairs_Å": {"Ni–Ni": 3.08, "Ni–Mn": 3.36, "Mg–Mn": 3.49, "Mg–Ni": 3.51}, "lowest_mixture_of_other_formulas": [{"formula": "Mg2P2O7", "space_group": "P2_1/c", "share_of_atoms": 0.393, "formation_energy_eV_per_atom": -2.866, "structure_is_from": "the Materials Project"}, {"formula": "Ni2P2O7", "space_group": "P2_1/c", "share_of_atoms": 0.393, "formation_energy_eV_per_atom": -2.1, "structure_is_from": "the Materials Project"}, {"formula": "MnO2", "space_group": "P4_2/mnm", "share_of_atoms": 0.214, "formation_energy_eV_per_atom": -1.836, "structure_is_from": "the Materials Project"}], "energy_above_that_mixture_meV_per_atom": 55}, "notes_on_the_results": {"notes": ["Through its 6 O, Mg shares an edge with 1 P, and corners with 2 Ni, 4 Mn and 4 P. Through its 6 O, Ni shares edges with 2 Ni, and corners with 2 Mg, 2 Mn and 4 P. Through its 6 O, Mn shares an edge with 1 P, and corners with 4 Mg, 2 Ni and 3 P. Through its 4 O, P1 shares an edge with 1 Mn, and corners with 4 Mg and 2 Ni. Through its 4 O, P2 shares an edge with 1 Mg, and corners with 2 Ni and 3 Mn.", "Started from a learned potential's guess instead, DFT ends with 4 of the 56 atoms over 0.15 Å from the places that are given, by up to 0.51 Å for Mg, in a cell that is strained by up to 3%. That is 10 meV higher for all 56 atoms together.", "No other structure of this formula was found to lie lower.", "The magnetic order is undecided, since the lowest states are too close to rank with confidence.", "The gap depends on the order: in r²SCAN+U and on the same k-points, another state, with opposed spins and no net moment, has a gap that is 0.19 eV wider.", "Occupations of the d shells' natural orbitals, out of 1 for each spin, with U = 1.7 eV on Mn and 2.4 eV on Ni: Ni, majority 1.00 × 2, 0.99 × 2, 0.98 and minority 1.00 × 2, 0.98, 0.16, 0.11; Mn, majority 0.99 × 3, 0.49, 0.40 and minority 0.35, 0.28, 0.19, 0.18, 0.11.", "The band gap is direct, at Γ. Both edges of the gap belong to the majority spin."]}, "run_times": {"relaxation_and_ground_state": ["The learned potential PET-OMat, first guess at the structure, which DFT may not use (56 atoms): 17 s on 4 vCPUs (AMD EPYC).", "r²SCAN+U single point, 89 runs: from 11 s (56 atoms, 24 k-points, spin-polarised, light settings) to 6.6 min (112 atoms, 32 k-points, spin-polarised) on 16 vCPUs, summing to 71 min.", "r²SCAN+U relaxation, 7 runs (spin-polarised): from 38 s (56 atoms, 36 k-points, 6 steps) to 4.0 min (112 atoms, 8 k-points, 12 steps) on 16 vCPUs, summing to 11 min.", "r²SCAN+U search for the lowest filling of the orbitals (56 atoms, 4 k-points, spin-polarised, light settings): 6.2 min on 4 vCPUs (Intel Xeon).", "r²SCAN+U single point with band energies, 2 runs (56 atoms, 64 k-points, spin-polarised): 54 s (bands at 4 k-points) and 1.9 min (bands at 49 k-points) on 16 vCPUs (Intel Xeon).", "Together these used 23 vCPU-hours."]}}